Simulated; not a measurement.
{"formula": "Ba2ZrMoO6", "space_group": "I4/mmm", "property": "band gap and magnetic moments under pressure", "method": {"name": "r²SCAN+U (U = 2.7 eV on Mo), from cells of slightly less and more volume with the shape and atoms relaxed, at 0 K", "program": "dft", "known_error": "In our tests of r²SCAN on nine mostly stiff crystals without moments, the gap's dE/d ln V was on average 1.0 eV from the measured one and its dE/dP 7 meV per GPa, though a soft crystal's error per GPa can be many times that, and those tests say nothing of a magnet's slopes."}, "notes": ["The remaining notes are on the crystal's structure and ground state.", "The gap in r²SCAN+U may be too narrow, but a U on Mo or W can also open a gap in a crystal that is really a metal.", "r²SCAN+U can choose the wrong magnetic order, or give one to a crystal that really has none.", "With a U, an order of the d orbitals can distort a crystal far more than it really does."], "caution": "The crystal's structure or ground state is in some doubt; see the notes after the results.", "values": {"gap_slope_with_pressure_meV_per_GPa": -12.8, "gap_slope_with_log_volume_eV": 2.16, "least_direct_gap_slope_with_log_volume_eV": 1.8, "log_moment_slope_with_log_volume": 0.37, "hydrostatic_bulk_modulus_GPa": 169}, "structure": {"cell": {"a": 5.826, "c": 8.394}, "sites": [["Ba", "4d", 0, 0.5, 0.25], ["Zr", "2a", 0, 0, 0], ["Mo", "2b", 0, 0, 0.5], ["O", "4e", 0, 0, 0.2487], ["O", "8h", 0.2553, 0.2553, 0]], "relaxed_in": "r²SCAN+U (U = 2.7 eV on Mo)", "starting_structure": "a calculated one from the Alexandria database"}, "ground_state": {"method": "r²SCAN+U", "program": "dft", "energy_above_hull_meV_per_atom": 2, "band_gap_eV": 0.72, "magnetic_order": "antiferromagnetic"}, "notes_on_the_results": {"notes": ["With 2% less and more volume (steps of 0.02 in ln V), and the shape and atoms relaxed, in the same magnetic order, the pressure changes by +3.52 and −3.22 GPa, which is a bulk modulus of 169 GPa. Each 1% of volume changes a by 0.32% and c by 0.36%.", "The r²SCAN+U gap changes by −45 meV when squeezed and by +42 meV when stretched, so dE/d ln V is 2.16 eV and dE/dP is −12.8 meV per GPa.", "The least direct gap changes by −38 meV when squeezed and by +34 meV when stretched, so its dE/d ln V is 1.80 eV and its dE/dP is −10.7 meV per GPa.", "The integral of the spin density's size, which is 0.20 μB per atom, changes by −0.74% when squeezed and by +0.74% when stretched, so d ln m/d ln V is 0.37.", "The remaining notes are on the crystal's structure and ground state.", "The crystal's relaxation began in space group Fm-3m with 10 atoms in the primitive cell, and didn't keep that symmetry.", "Against the structure on which the magnetic orders were first compared, the lowest one's relaxation strains the crystal by up to 1.4%."]}, "run_times": {"this_property": ["r²SCAN+U relaxation in a fixed cell, 5 runs (20 atoms, 150 k-points, spin-polarised): from 14 s (1 step) to 23 s (3 steps) on 16 vCPUs (AMD EPYC), summing to 90 s.", "r²SCAN+U single point with band energies, 3 runs (20 atoms, 150 k-points, bands at 17 k-points, spin-polarised): 14 to 15 s each on 16 vCPUs (AMD EPYC), summing to 43 s.", "Together these used 35 vCPU-minutes."]}}